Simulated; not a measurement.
{"formula": "Al2MoO6", "space_group": "P4_2/mnm", "property": "point defect", "of": {"defect": "Mg on Al's site"}, "method": {"name": "HSE06 supercell at one k-point, with the atoms held where r²SCAN left them after a search in PBEsol, and corrected for its size", "program": "VASP 6.6.1, with our DFT code for the band gap and the permittivities, and pydefect 0.10.1 for the correction", "known_error": "Only two deep acceptors' levels were checked, which were 0.06 and 0.13 eV deeper than measured; it binds localised holes less deeply than our study in r²SCAN, by up to 2 eV in the widest gaps."}, "notes": ["Charges from +1 to −1 were calculated, in a supercell of 90 atoms whose images lie 9.7 Å apart. There, at one mean-value k-point, away from Γ, VASP relaxed nine defect structures with PBEsol, and then, with r²SCAN, the best at each charge that the defect held. A relaxation stops, often at its first step in the second functional, once it is predicted to gain under 4 meV more in the first or 8 meV in the second, and that gain is counted. One that runs out of steps may have up to 50 meV left. The size correction (after Kumagai and Oba) uses a static permittivity of 25.", "Only the nearest neighbours are listed, so longer bonds may be left out.", "The remaining notes are on the crystal's structure and ground state.", "The gap in r²SCAN is typically 20 to 30% too narrow, by our tests."], "caution": "Some of these results are doubtful; see the notes after them.", "values": {"host_band_gap_eV": 2.21, "stable_charges": [0, -1], "further_charges_may_be_stable": true, "transition_levels": [{"charges": "0/-1", "above_valence_band_eV": 0.35, "below_conduction_band_eV": 1.86}]}, "structure": {"cell": {"a": 4.487, "c": 8.572}, "sites": [["Al", "4e", 0, 0, 0.336], ["Mo", "2a", 0, 0, 0], ["O", "4f", 0.305, 0.305, 0], ["O", "8j", 0.3019, 0.3019, 0.3338]], "relaxed_in": "r²SCAN", "starting_structure": "a calculated one from the Alexandria database"}, "ground_state": {"method": "r²SCAN", "program": "our DFT code", "energy_above_hull_meV_per_atom": 60, "magnetic_order": "none"}, "notes_on_the_results": {"notes": ["VASP then ran HSE06 on two of the defect's structures and on the perfect cell, with the atoms held. Those are the states that were stable in r²SCAN or might become so, and the hybrid hasn't tested any other charge. The valence-band top is the perfect cell's highest level, moved by r²SCAN's step from its k-point to the true top, and the gap of 2.2 eV is HSE06's by our DFT code.", "As the Fermi level rises through the gap, the defect's charge goes from 0 to −1. (0/−1) lies 0.35 eV above the valence-band top and 1.86 eV below the conduction-band bottom. No positive state was found to be stable in the gap (but no starting structure put a second hole into the first one's distortion).", "Counting from the valence-band top, the study from r²SCAN's energies, in the same gap, has (0/−1) at 0.46 eV. That study's energy at a charge of 0 isn't plain r²SCAN's, whose self-interaction tends to spread a carrier. The trapped hole's energy is taken from its orbital, as calculated in the same structure without that carrier.", "At a charge of −1, it has 6 O at 1.99 to 2.06 Å, where Al had 6 O at 1.87 to 1.92 Å. At a charge of 0, with one unpaired electron and 67% of the atoms' spin on one O, it has 6 O at 1.99 to 2.08 Å, where Al had 6 O at 1.87 to 1.92 Å.", "At a charge of 0, HSE06 leaves a force of 0.8 eV/Å, net of any in the perfect cell, on an atom, so that state might gain up to some tenths of an eV by relaxing. With self-interaction taken out, the study in r²SCAN traps a hole 0.46 eV from the valence-band top, at a charge of 0. Methods can differ by half an eV or more on such a carrier, even on one structure."]}, "run_times": {"this_property": ["Our DFT code, r²SCAN single point (18 atoms, 75 k-points): 9 s on 4 vCPUs (AMD EPYC).", "Our DFT code, HSE06 single point (18 atoms, 108 k-points): 31 s on 16 vCPUs (AMD EPYC).", "Our DFT code, r²SCAN single point with band energies (18 atoms, 128 k-points, bands at 4 k-points): 13 s on 4 vCPUs (Intel Xeon Platinum 8375C).", "Our DFT code, r²SCAN DFPT Γ-point phonons, permittivity and Born charges with their ground state (18 atoms, 128 k-points, further k-points of its own for the field's response): 5 s on one H100 GPU.", "pydefect, finite-size charge corrections, 15 runs: 2 to 4 s each on 4 vCPUs, summing to 36 s.", "Its runs, timed or not, include those on the perfect crystal, and the semilocal search for the defect's structures."]}}